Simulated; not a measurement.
{"subject": "InAlP₂ with C on 12.5% of the In sites (1.4×10²¹ cm⁻³)", "series": ["Dopants on 12.5% of the In sites of InAlP₂ (1.4×10²¹ cm⁻³)", "C on In in InAlP₂"], "host": {"name": "InAlP₂", "space_group": "P-4m2", "conventional_vectors_ang": {"a": [0.0, -4.016, 0.0], "b": [4.016, 0.0, 0.0], "c": [0.0, 0.0, 5.694]}, "about": "Its lattice was relaxed beforehand in our DFT code, with r²SCAN. It's an ordered model of an alloy whose real crystals are usually disordered.", "conduction_edge_at": "M", "valence_edge_at": "Γ"}, "cell": {"about": "One neutral dopant in a periodic cell with the undoped lattice, so the dopants form an ordered array, all of them substitutional, with no pairs, clusters or compensating defects. It doesn't show whether so much can be dissolved, or how much of it would be active in a real sample. In particular, one neutral dopant can't form a negative DX centre by taking another's electron.", "formula": "In7Al8P16C", "nearest_dopants_apart_ang": 9.8, "vectors_ang": [[0.0, 8.033, 5.694], [8.033, 0.0, -5.694], [0.0, 8.033, -5.694]]}, "structure": {"method": "r²SCAN in VASP 6.6.1 (our patched build), on a k-mesh of 3×3×3, through Γ, with our own optimiser. PBEsol first relaxed 6 starts with no symmetry in a cell of 64 atoms: the dopant on its site, with its neighbours moved out or in, with a bond broken in either of two ways, and shaken. r²SCAN then relaxed the lowest few there, each with the symmetry that it nearly had, and the best once more with no symmetry and a bond stretched. The lowest, and up to three others that might be lower at this concentration, were then relaxed in this cell. A form with less symmetry is taken only if it's lower by about 0.03 eV. In r²SCAN, a dopant whose valence differs from the replaced atom's began with a moment, and unless one is given lost it, or was lower without it. A hybrid's own relaxation, which wasn't run, might trap a carrier that this leaves free.", "site": "In site, beside 4 P", "point_group": "m", "keeps_the_site's_symmetry": false, "dopant's_move_ang": 0.62, "bonds_ang": ["P 1.884", "P 1.884", "P 1.904", "P 3.001"], "moment_bohr_magnetons": 1.0, "the_replaced_atom's_bonds_ang": ["P 2.538", "P 2.538", "P 2.538", "P 2.538"], "atoms_near_the_dopant_ang": ["C 0.000 0.000 0.000", "P -1.601 -0.369 -0.922", "P 1.601 -0.369 -0.922", "P 0.000 1.166 1.505", "P 0.000 -2.329 1.893", "Al -1.933 1.548 -2.402", "Al 1.933 1.548 -2.402", "In 0.000 3.477 0.356", "Al -1.899 -2.472 -2.380", "Al 1.899 -2.472 -2.380", "In 3.884 -0.475 0.422", "In -3.884 -0.475 0.422", "Al 2.002 1.420 3.110", "Al -2.002 1.420 3.110", "P 0.000 1.552 -3.777"], "other_forms": [{"energy_over_it_eV": 0.13, "site": "In site, beside 4 P", "point_group": "-42m", "keeps_the_site's_symmetry": true, "dopant's_move_ang": 0.0, "bonds_ang": ["P 2.065", "P 2.065", "P 2.065", "P 2.065"], "moment_bohr_magnetons": 0.84}], "notes": ["Another site or form lies close, and the other methods might prefer it."]}, "lattice_strain": {"method": "r²SCAN in VASP 6.6.1 (our patched build): the doped cell's stress, less the undoped cell's and corrected for the plane waves' cutoff and the forces left on its atoms, over the host's stiffness. This is the strain that would free the cell, to first order, averaged over the dopant's orientations. It includes the free carriers' own effect. The bands below are at the undoped lattice, and the gap's further change is the undoped host's under this strain, in r²SCAN.", "known_error": "Against measured lattices, for 17 dopants in Si, Ge, diamond, GaAs, GaSb and two oxides, the median error in the strain over the dopants' density was 0.25 Å³, or 9%, with every sign right, which passed our check. In those oxides, Nb's in SrTiO₃ was 1% too large, and Sn's in In₂O₃ 37% too small. It has no layered host.", "mean_linear_strain_percent": -1.247, "by_axis_percent": {"across c": -1.152, "along c": -1.438}, "linear_strain_over_the_dopants'_density_ang3": -9.16, "gap's_further_change_eV": -0.055}, "bands": {"method": "Each method is a self-consistent run in VASP 6.6.1 (our patched build) on the structure above, with a Gaussian smearing of 0.08 eV and no spin–orbit coupling. Our own script unfolds its orbitals by projecting them on the host's Bloch states. A doped cell's band edge is where most of the weight of the host's edge state has gone, so the dopant's own states may lie in the gap beyond it. Where the dopant splits degenerate states, an edge or valley is the mean of those that fold onto one k-point of the cell. Changes are from the same cell with no dopant, and an edge's own shift is against the mean potential at the cores of the host's atoms beyond the dopant's neighbours. A share on an atom is that of the weight within all the atoms' spheres. Carriers count as free where over half of their orbital (or 35%, if that gives a whole number of them) lies on the host's few states nearest the edge, or nearly all on its nearest dozen, and the edge itself holds some. Two filled orbitals that share one such state evenly count as one. The plane waves reach 430 eV, with the PAW files Al_GW, C_GW, In_d_GW and P_GW. Levels are from the doped cell's valence edge, and their ranges are over the k-points that were run. The dopant's own are the states with over a quarter of their weight on it, within the energies that were looked at. For these levels, an edge that isn't well defined is taken as the undoped cell's, aligned by the potential at the cores, or, in a cell with no free carriers or partly filled band, as its lowest empty level, if that is higher.", "known_error": "Which of a dopant's carriers are bound, and its own levels, weren't checked against measurements, and one dopant in a cell can't be a mixture of charge states. Mo on 6.25% of In₂O₃'s In sites has no free electrons here in HSE06, though measured Mo-doped films have 2 to 5×10²⁰ cm⁻³. In our tests on F in ZnO and Al in Si, a cutoff of 620 eV with finer grids moved the meta-GGAs' change of gap, Fermi level and mass by at most 1%. For Al in 54 atoms of Si, a finer k-mesh moved HSE06's by 3%, 1% and under 1%. The array's shape matters. For 147 dopants in two shapes of cell, scaled to one concentration, r²SCAN's change of gap differed by a median of 0.012 eV (28% of it), and for one in ten by over 0.04 eV, or more than its own size. ", "HSE06, a screened hybrid": {"k_mesh": "2×2×2, shifted off Γ", "spin": "It was started with a moment, and the array's moments are all parallel. An edge's level is the two spins' mean.", "outcome": "It gives no free carriers.", "moment_bohr_magnetons": {"cell": 1.0, "in_the_dopant's_sphere": 0.35, "in_its_neighbours'": 0.05}, "undoped_gap_eV": 2.265, "conduction_edge": {"note": "It isn't well defined, since the dopant spreads its weight over levels that lie well apart.", "split_in_the_minority_spin_between": [{"shift_eV": -0.75, "weight_percent": 15}, {"shift_eV": 0.053, "weight_percent": 45}, {"shift_eV": 0.152, "weight_percent": 10}, {"shift_eV": 1.186, "weight_percent": 7}]}, "valence_edge": {"shift_eV": 0.138, "weight_kept_percent": 63, "on_the_dopant_percent": 3.9, "split_in_the_minority_spin_between": [{"shift_eV": -0.17, "weight_percent": 14}, {"shift_eV": -0.02, "weight_percent": 40}, {"shift_eV": 0.368, "weight_percent": 23}], "minority_spin_over_majority_eV": -0.03}, "gap_between_the_cell's_filled_and_empty_bands_at_the_k_points_run_eV": 0.989, "next_valleys": [{"band": "conduction", "at": "0.21 of the way from Γ to Z", "from_the_edge_when_undoped_eV": 0.136, "change_eV": null}, {"band": "conduction", "at": "R", "from_the_edge_when_undoped_eV": 0.327, "change_eV": null}], "impurity_bands_in_the_gap": [{"spin": "majority", "range_at_its_few_k_points_eV": [0.19, 0.39], "on_the_dopant_percent": 28, "on_its_neighbours_percent": 35, "can_hold_electrons": 1}, {"spin": "minority", "range_at_its_few_k_points_eV": [1.38, 1.8], "on_the_dopant_percent": 33, "on_its_neighbours_percent": 20, "can_hold_electrons": 1}], "dopant's_own_levels": [{"shell": "p", "spin": "majority", "range_at_its_few_k_points_eV": [0.24, 0.34], "on_the_dopant_percent": 28}, {"shell": "p", "spin": "minority", "range_at_its_few_k_points_eV": [1.65, 1.74], "on_the_dopant_percent": 33}], "energies_looked_at_eV": [-1.1, 4.6], "notes": ["Its k-mesh is too coarse to give a wide band's mean level or filling, and may part one such band into several entries."]}, "r²SCAN, a meta-GGA": {"k_mesh": "6×6×6, shifted off Γ", "spin": "It was started with a moment, and the array's moments are all parallel. An edge's level is the two spins' mean.", "outcome": "It gives no free carriers.", "moment_bohr_magnetons": {"cell": 1.0, "in_the_dopant's_sphere": 0.35, "in_its_neighbours'": 0.04}, "undoped_gap_eV": 1.92, "conduction_edge": {"note": "It isn't well defined, since the dopant spreads its weight over levels that lie well apart.", "split_in_the_minority_spin_between": [{"shift_eV": -0.734, "weight_percent": 15}, {"shift_eV": 0.039, "weight_percent": 44}, {"shift_eV": 0.304, "weight_percent": 8}, {"shift_eV": 1.103, "weight_percent": 8}]}, "valence_edge": {"shift_eV": 0.123, "weight_kept_percent": 63, "on_the_dopant_percent": 4.1, "split_in_the_minority_spin_between": [{"shift_eV": -0.174, "weight_percent": 13}, {"shift_eV": -0.019, "weight_percent": 40}, {"shift_eV": 0.316, "weight_percent": 23}], "minority_spin_over_majority_eV": -0.041}, "gap_between_the_cell's_filled_and_empty_bands_at_the_k_points_run_eV": 0.597, "next_valleys": [{"band": "conduction", "at": "0.21 of the way from Γ to Z", "from_the_edge_when_undoped_eV": 0.134, "change_eV": null}, {"band": "conduction", "at": "R", "from_the_edge_when_undoped_eV": 0.267, "change_eV": null}], "impurity_bands_in_the_gap": [{"spin": "majority", "mean_eV": 0.33, "range_eV": [0.16, 0.47], "filled_percent": 100, "on_the_dopant_percent": 29, "on_its_neighbours_percent": 34, "can_hold_electrons": 1}, {"spin": "minority", "mean_eV": 1.38, "range_eV": [1.06, 1.5], "filled_percent": 0, "on_the_dopant_percent": 31, "on_its_neighbours_percent": 20, "can_hold_electrons": 1}, {"spin": "majority", "mean_eV": 1.7, "range_eV": [1.25, 1.95], "filled_percent": 0, "on_the_dopant_percent": 13, "on_its_neighbours_percent": 29, "can_hold_electrons": 1}], "dopant's_own_levels": [{"shell": "p", "lies": "in the gap", "spin": "majority", "mean_eV": 0.33, "range_eV": [0.16, 0.47], "filled_percent": 100, "on_the_dopant_percent": 29}, {"shell": "p", "lies": "in the gap", "spin": "minority", "mean_eV": 1.39, "range_eV": [1.17, 1.5], "filled_percent": 0, "on_the_dopant_percent": 32}], "energies_looked_at_eV": [-1.0, 4.2]}, "TASK, a meta-GGA made for band gaps": {"k_mesh": "6×6×6, shifted off Γ", "spin": "It was started with a moment, and the array's moments are all parallel. An edge's level is the two spins' mean.", "outcome": "It gives no free carriers.", "moment_bohr_magnetons": {"cell": 1.0, "in_the_dopant's_sphere": 0.39, "in_its_neighbours'": 0.02}, "undoped_gap_eV": 2.321, "conduction_edge": {"note": "It isn't well defined, since the dopant spreads its weight over levels that lie well apart.", "split_in_the_minority_spin_between": [{"shift_eV": -0.217, "weight_percent": 36}, {"shift_eV": 0.174, "weight_percent": 26}, {"shift_eV": 0.524, "weight_percent": 9}, {"shift_eV": 0.792, "weight_percent": 10}]}, "valence_edge": {"note": "It isn't well defined, since the dopant spreads its weight over levels that lie well apart.", "split_in_the_majority_spin_between": [{"shift_eV": -0.2, "weight_percent": 10}, {"shift_eV": -0.015, "weight_percent": 40}, {"shift_eV": 0.231, "weight_percent": 11}, {"shift_eV": 0.521, "weight_percent": 22}]}, "gap_between_the_cell's_filled_and_empty_bands_at_the_k_points_run_eV": 0.768, "next_valleys": [{"band": "conduction", "at": "0.21 of the way from Γ to Z", "from_the_edge_when_undoped_eV": 0.366, "change_eV": null}, {"band": "conduction", "at": "R", "from_the_edge_when_undoped_eV": 0.37, "change_eV": null}], "impurity_bands_in_the_gap": [{"spin": "minority", "mean_eV": 0.07, "range_eV": [-0.18, 0.39], "filled_percent": 100, "on_the_dopant_percent": 2, "on_its_neighbours_percent": 49, "can_hold_electrons": 1}, {"spin": "majority", "mean_eV": 0.61, "range_eV": [0.45, 0.75], "filled_percent": 100, "on_the_dopant_percent": 32, "on_its_neighbours_percent": 34, "can_hold_electrons": 1}, {"spin": "minority", "mean_eV": 1.76, "range_eV": [1.52, 1.87], "filled_percent": 0, "on_the_dopant_percent": 36, "on_its_neighbours_percent": 23, "can_hold_electrons": 1}], "dopant's_own_levels": [{"shell": "p", "lies": "in the gap", "spin": "majority", "mean_eV": 0.61, "range_eV": [0.45, 0.75], "filled_percent": 100, "on_the_dopant_percent": 32}, {"shell": "p", "lies": "in the gap", "spin": "minority", "mean_eV": 1.76, "range_eV": [1.56, 1.87], "filled_percent": 0, "on_the_dopant_percent": 37}], "energies_looked_at_eV": [-0.7, 5.1], "notes": ["This method puts another state lowest at the conduction edge's k-point than the others do, so its edge and its change of gap are that state's."]}, "LAK, a meta-GGA made for gaps and bonding": {"k_mesh": "6×6×6, shifted off Γ", "spin": "It was started with a moment, and the array's moments are all parallel. An edge's level is the two spins' mean.", "outcome": "It gives no free carriers.", "moment_bohr_magnetons": {"cell": 1.0, "in_the_dopant's_sphere": 0.37, "in_its_neighbours'": 0.04}, "undoped_gap_eV": 2.325, "conduction_edge": {"note": "It isn't well defined, since the dopant spreads its weight over levels that lie well apart.", "split_in_the_minority_spin_between": [{"shift_eV": -0.875, "weight_percent": 13}, {"shift_eV": 0.029, "weight_percent": 43}, {"shift_eV": 0.273, "weight_percent": 7}, {"shift_eV": 0.741, "weight_percent": 11}, {"shift_eV": 1.043, "weight_percent": 7}]}, "valence_edge": {"shift_eV": 0.14, "weight_kept_percent": 61, "on_the_dopant_percent": 4.7, "split_in_the_majority_spin_between": [{"shift_eV": -0.175, "weight_percent": 10}, {"shift_eV": -0.019, "weight_percent": 39}, {"shift_eV": 0.256, "weight_percent": 11}, {"shift_eV": 0.452, "weight_percent": 21}], "minority_spin_over_majority_eV": -0.015}, "gap_between_the_cell's_filled_and_empty_bands_at_the_k_points_run_eV": 0.753, "next_valleys": [{"band": "conduction", "at": "0.21 of the way from Γ to Z", "from_the_edge_when_undoped_eV": 0.137, "change_eV": null}, {"band": "conduction", "at": "R", "from_the_edge_when_undoped_eV": 0.324, "change_eV": null}], "impurity_bands_in_the_gap": [{"spin": "majority", "mean_eV": 0.43, "range_eV": [0.27, 0.56], "filled_percent": 100, "on_the_dopant_percent": 30, "on_its_neighbours_percent": 35, "can_hold_electrons": 1}, {"spin": "minority", "mean_eV": 1.58, "range_eV": [1.31, 1.68], "filled_percent": 0, "on_the_dopant_percent": 36, "on_its_neighbours_percent": 22, "can_hold_electrons": 1}, {"spin": "majority", "mean_eV": 2.01, "range_eV": [1.6, 2.24], "filled_percent": 0, "on_the_dopant_percent": 13, "on_its_neighbours_percent": 31, "can_hold_electrons": 1}], "dopant's_own_levels": [{"shell": "p", "lies": "in the gap", "spin": "majority", "mean_eV": 0.42, "range_eV": [0.27, 0.56], "filled_percent": 100, "on_the_dopant_percent": 30}, {"shell": "p", "lies": "in the gap", "spin": "minority", "mean_eV": 1.58, "range_eV": [1.36, 1.68], "filled_percent": 0, "on_the_dopant_percent": 36}], "energies_looked_at_eV": [-0.8, 4.5]}, "agreement": "The methods agree on the number of free carriers."}, "run_times": ["PBEsol relaxation of a doped cell in VASP, 6 runs (64 atoms): 327 to 740 s each on 8 vCPUs (AMD EPYC, Intel Xeon).", "r²SCAN relaxation of a doped cell in VASP, 4 runs (32 to 64 atoms): 620 to 5,298 s each on 32 vCPUs (AMD EPYC, Intel Xeon).", "r²SCAN relaxation of a doped cell in VASP (32 atoms): 995 s on 16 vCPUs (Intel Xeon).", "r²SCAN stress of the doped cell in VASP (32 atoms): 3,214 s on 32 vCPUs (Intel Xeon).", "r²SCAN stress of the undoped cell in VASP (32 atoms): 603 s on 32 vCPUs (AMD EPYC).", "r²SCAN bands of the doped cell in VASP (32 atoms): 2,324 s on 32 vCPUs (AMD EPYC).", "r²SCAN bands of the undoped cell in VASP (32 atoms): 518 s on 32 vCPUs (AMD EPYC).", "TASK bands of the doped cell in VASP (32 atoms): 2,022 s on 32 vCPUs (Intel Xeon).", "TASK bands of the undoped cell in VASP (32 atoms): 414 s on 32 vCPUs (AMD EPYC).", "LAK bands of the doped cell in VASP (32 atoms): 2,407 s on 32 vCPUs (Intel Xeon).", "LAK bands of the undoped cell in VASP (32 atoms): 549 s on 32 vCPUs (AMD EPYC).", "HSE06 bands of the doped cell in VASP (32 atoms): 2,184 s on 32 vCPUs (AMD EPYC).", "HSE06 bands of the undoped cell in VASP (32 atoms): 1,160 s on 32 vCPUs (Intel Xeon)."]}